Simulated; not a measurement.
{"formula": "FeP4", "space_group": "P2_1/c", "property": "relaxed structure and ground state", "method": {"name": "OFR2", "program": "VASP 6.6.1", "in_general": "The crystal is relaxed with density functional theory in VASP, a plane-wave PAW code, using OFR2, a meta-GGA functional that takes the density's Laplacian in place of the orbitals' kinetic energy, with spin. DFT starts from a learned potential's guess (PET-MAD or PET-OMat) where that lies near the starting structure, and from the starting structure too where the guess goes far. A few collinear magnetic orders are tried wherever a moment survives, and the relaxation keeps the starting symmetry unless such an order lowers it. All this is at 0 K, for perfectly ordered crystals, without zero-point energy, spin–orbit coupling, a Hubbard U or long-range dispersion forces. VASP gives the energies, forces and stresses, and our own optimiser moves the atoms and the cell, with the stress corrected for the finite cutoff. In our tests 14 of 17 magnets with up to four atoms gave a result, for 4 to 38 core-hours each, and most larger ones hadn't after three hours on 16 CPUs. Its stress missed its energy's slope by enough to move the volumes of elemental H, Mn and Fe by 4 to 5%, and its forces on Zr were noisy by up to 0.08 eV/Å. Two elements that it doesn't take here converged in it to energies that seem too low by over 0.1 eV per atom, and a compound could do the same.", "caveats": ["In our tests this functional took one or more elements, which it isn't run on, to energies that seem too low by over 0.1 eV per atom. A compound could do the same."]}, "structure": {"cell": {"a": 4.611, "b": 13.634, "c": 6.983, "beta": 101.54}, "sites": [["Fe", "2a", 0, 0, 0], ["Fe", "4e", 0.1423, 0.1698, 0.3806], ["P", "4e", 0.0705, 0.7249, 0.8652], ["P", "4e", 0.195, 0.5538, 0.2506], ["P", "4e", 0.2622, 0.6126, 0.6951], ["P", "4e", 0.3447, 0.1071, 0.1458], ["P", "4e", 0.368, 0.0562, 0.5701], ["P", "4e", 0.4926, 0.2198, 0.9675]], "relaxed_in": "OFR2", "starting_structure": "a calculated one from the Materials Project", "before_relaxation": {"space_group": "P2_1/c", "cell": {"a": 4.608, "b": 13.618, "c": 6.985, "beta": 101.53}, "sites": [["Fe", "2a", 0, 0, 0], ["Fe", "4e", 0.1422, 0.1695, 0.3813], ["P", "4e", 0.0733, 0.7249, 0.8643], ["P", "4e", 0.1967, 0.5535, 0.2505], ["P", "4e", 0.264, 0.613, 0.6954], ["P", "4e", 0.3458, 0.1073, 0.1465], ["P", "4e", 0.3687, 0.0559, 0.5707], ["P", "4e", 0.4926, 0.2193, 0.9687]]}}, "values": {"volume_Å3_per_atom": 14.34, "density_g_per_cm3": 4.16, "formation_energy_eV_per_atom": -0.408, "band_gap_eV": 1.04, "least_direct_gap_eV": 1.08, "magnetic_order": "none"}, "notes_on_the_results": {"notes": ["Relaxed FeP₄: space group P2_1/c, 30 atoms in the primitive cell, 14.34 Å³ per atom, 4.16 g/cm³", "Neighbours: Fe1 and Fe2 have 6 P at 2.16 to 2.32 Å [FeP₆ octahedron, angles 78 to 102°]. P1, P2 and P4 have 2 P at 2.17 to 2.25 Å and 2 Fe at 2.21 to 2.32 Å. P3, P5 and P6 have 3 P at 2.17 to 2.29 Å and 1 Fe at 2.16 to 2.24 Å. The shortest Fe–Fe distance is 3.49 Å.", "Formation energy: −0.408 eV per atom, from ferromagnetic bcc Fe (space group Im-3m) and black P (space group Cmce; measured enthalpies usually start from red P or else from white P, which lies higher).", "Magnetism: no moments survive from a start with parallel spins.", "Band gap (OFR2): 1.04 eV, indirect, from a point near k = (0.19, 0, −0.39) to a point near k = (0.2, 0, −0.25). At their nearest, the two edges' k-points lie 0.13 Å⁻¹ apart. The least direct gap is 1.08 eV, at a point near k = (0.22, 0, −0.33). Here k is in the reciprocal axes of the conventional cell."]}, "run_times": {"this_calculation": ["The learned potential PET-OMat, first guess at the structure, which DFT may not use (30 atoms): 12 s on 4 vCPUs (AMD EPYC).", "VASP, OFR2 single point, 2 runs (30 atoms): 6.7 min (12 k-points, spin-polarised, light settings) and 8.2 min (56 k-points) on 16 vCPUs (AMD EPYC).", "The learned potential PET-OMat, finite-difference Hessian to precondition DFT's relaxation (30 atoms): 15 s on 4 vCPUs (Intel Xeon).", "VASP, OFR2 relaxation (30 atoms, 12 k-points, 4 steps): 9.2 min on 16 vCPUs (AMD EPYC).", "VASP, OFR2 single point with band energies (30 atoms, 20 k-points, bands at 150 k-points): 36 min on 16 vCPUs (AMD EPYC).", "Together these used 16 vCPU-hours."]}}